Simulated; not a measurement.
{"formula": "Sc3ZnO", "space_group": "Cmcm", "property": "electron–phonon coupling and superconductivity", "method": {"name": "Harmonic phonons and their coupling to the electrons by linear response in r²SCAN, without spin–orbit coupling, and then the isotropic Eliashberg equations, with an assumed μ* of 0.13, the conventional value (arXiv:cond-mat/9604124), which we take at the phonons' root mean square energy", "program": "dft", "known_error": "In our tests on 39 superconductors it gave 0.3 to 5.5 times the measured transition temperature, and typically 1.3 times, on 20 its λ was typically 1.5 times the value inferred from experiment, and a few metals that hardly superconduct, or don't, got transitions of up to 12 K."}, "notes": ["The mesh of phonons stands for a supercell 11 Å wide. The electrons' smearing of 0.4 eV, with which the phonons were calculated, can hide a weak charge-density wave. For the sums over the Fermi surface, the phonons and their coupling were interpolated onto a much denser mesh.", "A transition temperature of zero means that none was found down to 0.1 K."], "caution": "Some of these results are doubtful; see the notes after them.", "values": {"electron_phonon_coupling_lambda": 0.22, "lambda_by_the_element_that_moves": {"Sc": 0.13, "Zn": 0.07, "O": 0.02}, "three_lowest_branches_share_of_lambda_percent": 27, "most_strongly_coupled_share_of_the_zone_that_gives_half_of_lambda_percent": 39, "superconducting_temperature_K": 0.0, "superconducting_temperature_at_other_mu_star_K": {"0.10": 0, "0.16": 0}, "superconducting_temperature_anisotropic_K": 0.0, "sommerfeld_coefficient_with_phonon_enhancement_mJ_per_K2_per_mol_of_formula_units": 5.9, "states_of_both_spins_at_fermi_level_per_eV_per_atom": 0.41, "plasma_energy_eV": 2.4, "root_mean_square_fermi_speed_1e6_m_per_s": 0.3, "coupling_weighted_logarithmic_mean_phonon_energy_meV": 19, "coupling_weighted_root_mean_square_phonon_energy_meV": 24, "lambda_times_mean_square_phonon_energy_meV2": 120, "phonon_energy_below_which_half_of_lambda_lies_meV": 19, "highest_phonon_energy_meV": 49}, "structure": {"cell": {"a": 3.327, "b": 11.441, "c": 8.725}, "sites": [["Sc", "4c", 0, 0.0498, 0.25], ["Sc", "8f", 0, 0.3736, 0.0526], ["Zn", "4c", 0, 0.7445, 0.25], ["O", "4a", 0, 0, 0]], "relaxed_in": "r²SCAN", "starting_structure": "a calculated one from the Open Quantum Materials Database"}, "ground_state": {"method": "r²SCAN", "program": "dft", "energy_above_hull_meV_per_atom": 31, "magnetic_order": "none"}, "notes_on_the_results": {"notes": ["The density of states is averaged over much less than 0.1 eV, and a mean over that range differs from it.", "With an eighth of the points on the mesh for the Fermi surface, λ comes out within 1%. The full mesh's density of states is within 3% of the converged one. The phonons' own mesh wasn't refined. At q = (0, 0, 0.5), q = (0, 1, 0), q = (0.5, 0.5, 0) and q = (0.5, 0.5, 0.5) in the reciprocal axes of the cell that is given, where a distortion would double the primitive cell, the phonons are merely interpolated, so an instability there could be missed.", "The remaining notes are on the crystal's structure and ground state.", "The crystal lies 31 meV per atom above another structure of this formula, one from OQMD in space group Pm-3m."]}, "run_times": {"this_property": ["r²SCAN single point, 2 runs (10 atoms): 12 s (81 k-points) and 30 s (600 k-points) on 4 vCPUs (Intel Xeon).", "r²SCAN relaxation (10 atoms, 288 k-points, 4 steps): 9 s on 16 vCPUs (Intel Xeon).", "r²SCAN DFPT electron–phonon coupling with its ground state, Boltzmann resistivity and Eliashberg equations (10 atoms, 270 k-points, 10-point q-mesh, 5,120-point fine k- and q-mesh): 52 min on 60 vCPUs (Intel Xeon).", "Together these used 52 vCPU-hours."]}}